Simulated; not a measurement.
{"formula": "C12H12AgNO3S", "space_group": "P2_1", "property": "spontaneous polarisation and its reversal", "method": {"name": "r²SCAN+rVV10, with a search for a non-polar structure from which the Berry phase could be followed, at 0 K", "program": "The DFT code, with our own scripts for that search", "known_error": "The search can miss a real ferroelectric, as in our tests it did NaNO₂, which reverses by turning its groups."}, "notes": ["The remaining notes are on the crystal's structure and ground state.", "r²SCAN+rVV10 puts Cu's and Ag's filled d levels too high, so such a compound's gap is typically 0.6 to 1.1 eV too narrow, and can close."], "values": {"spontaneous_polarisation_μC_per_cm2": null, "switching_barrier_upper_bound_meV_per_atom": null, "polar_well_depth_upper_bound_meV_per_atom": null, "ideal_switching_field_upper_bound_MV_per_cm": null}, "structure": {"cell": {"a": 8.856, "b": 5.466, "c": 12.088, "beta": 94.31}, "sites": [["Ag", "2a", 0.1972, -0.0165, 0.0465], ["C", "2a", 0.016, 0.7101, 0.6437], ["C", "2a", 0.0242, 0.9285, 0.7027], ["C", "2a", 0.116, 0.6695, 0.5623], ["C", "2a", 0.1323, 0.1037, 0.6815], ["C", "2a", 0.2259, 0.8419, 0.5401], ["C", "2a", 0.2326, 0.0589, 0.6013], ["C", "2a", 0.2564, 0.4408, 0.9108], ["C", "2a", 0.3333, 0.7991, 0.4518], ["C", "2a", 0.3194, 0.6047, 0.8398], ["C", "2a", 0.4516, 0.1676, 0.895], ["C", "2a", 0.4537, 0.5444, 0.7943], ["C", "2a", 0.479, 0.8206, 0.1776], ["O", "2a", 0.0188, 0.3447, 0.0915], ["O", "2a", 0.0989, 0.7395, 0.1719], ["O", "2a", 0.2413, 0.3646, 0.2217], ["N", "2a", 0.3212, 0.2252, 0.9386], ["H", "2a", 0.0671, 0.0731, 0.3383], ["H", "2a", 0.1078, 0.501, 0.5151], ["H", "2a", 0.1366, 0.2739, 0.7272], ["H", "2a", 0.1496, 0.4797, 0.9454], ["H", "2a", 0.3115, 0.6255, 0.409], ["H", "2a", 0.2614, 0.7751, 0.8201], ["H", "2a", 0.3164, 0.1969, 0.585], ["H", "2a", 0.3237, 0.9453, 0.3898], ["H", "2a", 0.3764, 0.7601, 0.2124], ["H", "2a", 0.4506, 0.7998, 0.4875], ["H", "2a", 0.4936, 0.1698, 0.2606], ["H", "2a", 0.5014, -0.0078, 0.9184], ["S", "2a", 0.0946, 0.4721, 0.1878]], "relaxed_in": "r²SCAN+rVV10", "starting_structure": "a measured one from the Crystallography Open Database"}, "ground_state": {"method": "r²SCAN+rVV10", "program": "dft", "energy_above_hull_meV_per_atom": 219, "magnetic_order": "none"}, "notes_on_the_results": {"notes": ["No polarisation is given. It would be the change from a non-polar structure that lies halfway between the crystal and a copy with its whole polarisation reversed. No such structure was found in the crystal's own cell that the atoms could reach by moving directly, without colliding. A non-polar structure that leads to no such copy may still lie nearby. Each atom is taken straight to a nearby place of its kind in the reversed copy, so routes on which a group turns far, and most on which layers slide, aren't tried.", "The remaining notes are on the crystal's structure and ground state.", "Its volume ends 7% smaller than in the measured structure from which it began. The calculation leaves out thermal and zero-point expansion."]}}